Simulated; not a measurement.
{"formula": "KYGeSe4", "space_group": "P2_1", "property": "effective masses", "method": {"name": "r²SCAN+rVV10 without spin–orbit coupling or phonons, as the bare bands' conductivity masses, averaged over each edge's carriers at 300 K", "program": "The DFT code and BoltzTraP2 26.3.1", "known_error": "In our tests against HSE06 with spin–orbit coupling, r²SCAN's mean masses were 8% off for the electrons of 12 semiconductors and 13% off for the holes of nine, which were mostly too light."}, "notes": ["A carrier's mass is the harmonic mean over directions.", "The distance to the next band is the least at one k-point, among the states within 0.1 eV of the edge.", "Coordinates of k are in the reciprocal axes of the conventional cell.", "The remaining notes are on the crystal's structure and ground state.", "The gap in r²SCAN+rVV10 is typically 20 to 30% too narrow, by our tests."], "caution": "Some of these results are doubtful; see the notes after them.", "values": {"electron_mass_mₑ": 1.2, "electron_masses_by_direction_mₑ": {"along b": 0.48, "at 3° from a": 2.5, "at 3° from the normal to the ab plane": 26}, "electron_density_of_states_mass_mₑ": 3.0, "effective_density_of_conduction_states_at_300_K_per_cm3": 1.3e+20, "conduction_bottom_at": "near k = (0.02, 0, −0.32)", "distance_to_the_next_conduction_band_eV": 0.23, "hole_mass_mₑ": 0.8, "hole_masses_by_direction_mₑ": {"along b": 0.3, "at 6° from a": 3.2, "at 6° from the normal to the ab plane": 7.4}, "hole_density_of_states_mass_mₑ": 1.6, "effective_density_of_valence_states_at_300_K_per_cm3": 5.3e+19, "valence_top_at": "Γ", "distance_to_the_next_valence_band_eV": 0.03}, "structure": {"cell": {"a": 6.722, "b": 6.97, "c": 8.812, "beta": 107.97}, "sites": [["K", "2a", 0.2528, 0, 0.4404], ["Y", "2a", 0.2679, 0.9933, 0.947], ["Ge", "2a", 0.2799, 0.5285, 0.177], ["Se", "2a", 0.0623, 0.5968, 0.9179], ["Se", "2a", 0.077, 0.5323, 0.3475], ["Se", "2a", 0.4631, 0.2707, 0.7745], ["Se", "2a", 0.492, 0.2534, 0.2092]], "relaxed_in": "r²SCAN+rVV10", "starting_structure": "a calculated one from the Open Quantum Materials Database"}, "ground_state": {"method": "r²SCAN+rVV10", "program": "dft", "energy_above_hull_meV_per_atom": 0, "magnetic_order": "none"}, "notes_on_the_results": {"notes": ["HSE06 puts the conduction bottom at Γ, so the electrons' masses may differ from these."]}, "run_times": {"this_property": ["r²SCAN+rVV10 single point with band energies, 6 runs (14 atoms, 24 k-points): from 16 s (bands at 48 k-points) to 73 s (bands at 320 k-points) on 16 vCPUs, summing to 5.2 min.", "r²SCAN+rVV10 single point with band energies (14 atoms, 24 k-points, bands at 1 k-point): 24 s on 4 vCPUs (Intel Xeon).", "BoltzTraP2, band interpolation and Boltzmann transport (14 atoms, 6 bands, 599 irreducible k-points): 41 s on 4 vCPUs (AMD EPYC).", "Together these used 88 vCPU-minutes."]}}